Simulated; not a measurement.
{"formula": "BaCoS2", "space_group": "P-1", "property": "orbital make-up of the electronic states", "method": {"name": "r²SCAN, with Löwdin's projections of the states", "program": "our DFT code", "known_error": "In our tests on 61 crystals, our DFT code and VASP agreed within 0.05 eV on a centre and 1 point on a share nine times in ten, but another choice of orbitals often changes a share by 10 to 60% of itself, and typically moves a centre by 0.1 eV, or by 0.3 for an early metal's d and 0.7 for a metal's p."}, "notes": ["Our DFT code projects the states on free atoms' orbitals, made orthogonal by Löwdin's method, and our own script averages over energy, so counts and shares are approximate.", "A shell's centre is the mean energy of the middle 80% of its filled states, over all its element's atoms, and its marks are the means around their 10% and 90% points. Its count includes its share of the bonds, so a formally empty shell has one too.", "Energies are from the valence-band top, and states are counted down to −12 eV, or −17 for Ba 5p and S 3p. A shell may have gaps between its marks, so its centre is a mean and needn't be a level. Weight in a distant band can pull a mark far out, and the centre too.", "The shares of the highest filled and the lowest empty state are means over any states that are degenerate with them. Those within 0.3 eV can differ, since a flatter band nearby can outweigh that state.", "The rest of the states lies in shells that aren't named, such as most elements' outer s, or in no orbital, as between the atoms. Most metals' empty p shells aren't projected on, so their neighbours' counts and shares take in part of that weight.", "The empty d shell of Ba is projected on for the shares, and not for the counts.", "The d shell of Ba is wide enough to take in part of the neighbours' states, so its weight in the filled states can be too high.", "These states are calculated without spin–orbit coupling, which would split Ba 5p.", "The remaining notes are on the crystal's structure and ground state.", "r²SCAN's large moments can open a gap in a chalcogenide or pnictide of Fe, Co or Ni that is really a metal, as FeSe is, though a real gap may also be over twice as wide.", "r²SCAN can choose the wrong magnetic order, or give one to a crystal that really has none."], "values": {"filled_shells": {"Ba 5p": {"electrons_per_atom": 6.0, "centre_eV": -13.12, "lower_mark_eV": -13.9, "upper_mark_eV": -12.1}, "Co 3d": {"electrons_per_atom": 7.5, "centre_eV": -2.73, "lower_mark_eV": -4.8, "upper_mark_eV": -0.7}, "S 3p": {"electrons_per_atom": 5.2, "centre_eV": -3.12, "lower_mark_eV": -5.5, "upper_mark_eV": -1.2}}, "shares_within_0.3_eV_of_the_valence_band_top_percent": {"Co 3d": 46, "S 3p": 46, "Ba 5d": 3, "the rest": 4}, "shares_within_0.3_eV_of_the_conduction_band_bottom_percent": {"Co 3d": 77, "S 3p": 10, "Ba 5d": 6, "the rest": 6}, "shares_of_the_highest_filled_state_percent": {"S 3p": 52, "Co 3d": 40, "Ba 5d": 3, "the rest": 4}, "shares_of_the_lowest_empty_state_percent": {"Co 3d": 80, "S 3p": 7, "Ba 5d": 5, "the rest": 7}}, "structure": {"cell": {"a": 4.377, "b": 8.952, "c": 9.434, "alpha": 90.14, "beta": 90.11, "gamma": 90.05}, "sites": [["Ba", "2i", 0.2487, 0.2008, 0.3778], ["Ba", "2i", 0.251, 0.1933, 0.8728], ["Co", "2i", 0.2525, 0.5902, 0.368], ["Co", "2i", 0.2529, 0.5902, 0.8808], ["S", "2i", 0.2483, 0.8451, 0.8723], ["S", "2i", 0.2494, 0.8458, 0.377], ["S", "2i", 0.2495, 0.5158, 0.6251], ["S", "2i", 0.2495, 0.5193, 0.1245]], "relaxed_in": "r²SCAN", "starting_structure": "a measured one from the Crystallography Open Database"}, "ground_state": {"method": "r²SCAN", "program": "our DFT code", "energy_above_hull_meV_per_atom": 53, "magnetic_order": "antiferromagnetic"}, "notes_on_the_results": {"notes": ["The highest energy at which Ba 5p holds most of the states is −12.72 eV, with no empty range between that and the next filled states.", "The remaining notes are on the crystal's structure and ground state.", "The crystal's structure is within 0.1 Å of space group P2_1/m.", "The crystal's relaxation began in space group Cmme with 8 atoms in the primitive cell, and didn't keep that symmetry."]}, "run_times": {"this_property": ["Our DFT code, r²SCAN single point with density of states, 2 runs (32 atoms, 48 k-points, 294-point k-mesh for the density of states, spin-polarised): 4.9 to 5.3 min each on 16 vCPUs (AMD EPYC).", "Of these, the runs added for the analysis of the shells (methods run: r²SCAN) used 78 vCPU-minutes.", "Of these, the runs added for the analysis of the band edges (methods run: r²SCAN) used 85 vCPU-minutes.", "A calculation may also rest on runs that weren't added for it."]}}